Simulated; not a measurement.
{"formula": "Cs3Y2I9", "space_group": "P6_3/mmc", "property": "infrared spectrum", "method": {"name": "r²SCAN+rVV10, from the harmonic vibrations at Γ and the Born charges, with the response to a field in r²SCAN", "program": "dft", "known_error": "In our tests of r²SCAN on 200 measured infrared and Raman lines of 41 crystals, half of the frequencies were within 1.6% and nine in ten within 7%, soft ones worst, but no intensity was compared with a measurement."}, "notes": ["By symmetry, the optical modes are 5A1g + 6E1g + 8E2g, seen in Raman spectra alone; 5A2u + 7E1u, seen in infrared spectra alone; and A1u + 2A2g + 6B1g + 2B1u + B2g + 5B2u + 6E2u, seen in neither.", "Only a few kinds of bond are examined in naming a mode's motion, so it may also stretch others.", "The lines are at their harmonic, transverse frequencies, and a negative one is imaginary. Stability away from Γ wasn't calculated. Intensities are areas, averaged over directions and for a mole of the formula as it's written. A relative one has the largest as 100, and is null where symmetry forbids the line. Brackets give the direction of the field that is absorbed. Only the main shares of the kinetic energy are given.", "The values leave out spin–orbit coupling.", "The remaining notes are on the crystal's structure and ground state.", "The gap of a halide in r²SCAN+rVV10 is typically 25 to 35% too narrow, by our tests.", "With spin–orbit coupling a gap in r²SCAN+rVV10 is usually too narrow, so it needn't be nearer the real one than the gap without."], "caution": "Some of these results are doubtful; see the notes after them.", "values": {"infrared_active_lines": 12, "strongest_line_cm-1": 187, "its_intensity_km_per_mol": 537, "total_intensity_km_per_mol": 1101, "highest_polar_longitudinal_frequency_cm-1": 203, "lines": [{"frequency_cm-1": -4, "symmetry": "A2g", "relative_intensity": null, "raman_active": false, "kinetic_energy": "I 100%", "motion": "turns Y₂I₉ groups"}, {"frequency_cm-1": 9, "symmetry": "E2u", "relative_intensity": null, "raman_active": false, "kinetic_energy": "I 70%, Cs 24%", "motion": "turns Y₂I₉ groups"}, {"frequency_cm-1": 11, "symmetry": "E1g", "relative_intensity": null, "raman_active": true, "kinetic_energy": "I 94%", "motion": "turns Y₂I₉ groups"}, {"frequency_cm-1": 15, "symmetry": "E2g", "relative_intensity": null, "raman_active": true, "kinetic_energy": "I 74%", "motion": "shifts Y₂I₉ groups"}, {"frequency_cm-1": 18, "symmetry": "B2g", "relative_intensity": null, "raman_active": false, "kinetic_energy": "I 100%", "motion": "bends Y₂I₉ groups"}, {"frequency_cm-1": 21, "symmetry": "B1u", "relative_intensity": null, "raman_active": false, "kinetic_energy": "I 100%", "motion": "turns Y₂I₉ groups"}, {"frequency_cm-1": 25, "symmetry": "E2g", "relative_intensity": null, "raman_active": true, "kinetic_energy": "I 86%", "motion": "bends Y₂I₉ groups"}, {"frequency_cm-1": 26, "symmetry": "B1g", "relative_intensity": null, "raman_active": false, "kinetic_energy": "Cs 66%, I 30%"}, {"frequency_cm-1": 29, "symmetry": "E1u (⊥ c)", "relative_intensity": 0, "raman_active": false, "kinetic_energy": "Cs 53%, I 45%"}, {"frequency_cm-1": 31, "symmetry": "A1u", "relative_intensity": null, "raman_active": false, "kinetic_energy": "I 100%", "motion": "bends Y₂I₉ groups"}, {"frequency_cm-1": 31, "symmetry": "A2u (∥ c)", "relative_intensity": 2, "raman_active": false, "kinetic_energy": "Cs 90%"}, {"frequency_cm-1": 32, "symmetry": "E1g", "relative_intensity": null, "raman_active": true, "kinetic_energy": "Cs 91%"}, {"frequency_cm-1": 33, "symmetry": "E2g", "relative_intensity": null, "raman_active": true, "kinetic_energy": "Cs 95%"}, {"frequency_cm-1": 35, "symmetry": "B1g", "relative_intensity": null, "raman_active": false, "kinetic_energy": "Cs 73%, I 17%"}, {"frequency_cm-1": 35, "symmetry": "B2u", "relative_intensity": null, "raman_active": false, "kinetic_energy": "Cs 64%, I 34%"}, {"frequency_cm-1": 36, "symmetry": "E2u", "relative_intensity": null, "raman_active": false, "kinetic_energy": "Cs 75%, I 21%"}, {"frequency_cm-1": 36, "symmetry": "A1g", "relative_intensity": null, "raman_active": true, "kinetic_energy": "Cs 97%"}, {"frequency_cm-1": 38, "symmetry": "A2g", "relative_intensity": null, "raman_active": false, "kinetic_energy": "I 100%", "motion": "bends Y₂I₉ groups"}, {"frequency_cm-1": 38, "symmetry": "E1u (⊥ c)", "relative_intensity": 19, "raman_active": false, "kinetic_energy": "Cs 68%, I 29%"}, {"frequency_cm-1": 39, "symmetry": "A2u (∥ c)", "relative_intensity": 9, "raman_active": false, "kinetic_energy": "Cs 85%"}, {"frequency_cm-1": 40, "symmetry": "B1u", "relative_intensity": null, "raman_active": false, "kinetic_energy": "I 100%", "motion": "bends Y₂I₉ groups"}, {"frequency_cm-1": 40, "symmetry": "B1g", "relative_intensity": null, "raman_active": false, "kinetic_energy": "Cs 58%, I 35%"}, {"frequency_cm-1": 40, "symmetry": "E1u (⊥ c)", "relative_intensity": 0, "raman_active": false, "kinetic_energy": "Cs 51%, I 49%"}, {"frequency_cm-1": 40, "symmetry": "E2g", "relative_intensity": null, "raman_active": true, "kinetic_energy": "Cs 74%, I 23%"}, {"frequency_cm-1": 49, "symmetry": "E2u", "relative_intensity": null, "raman_active": false, "kinetic_energy": "I 95%", "motion": "bends Y₂I₉ groups"}, {"frequency_cm-1": 50, "symmetry": "E1g", "relative_intensity": null, "raman_active": true, "kinetic_energy": "I 74%, Y 18%", "motion": "bends Y₂I₉ groups"}, {"frequency_cm-1": 57, "symmetry": "E1u (⊥ c)", "relative_intensity": 0, "raman_active": false, "kinetic_energy": "I 95%", "motion": "bends Y₂I₉ groups"}, {"frequency_cm-1": 58, "symmetry": "B2u", "relative_intensity": null, "raman_active": false, "kinetic_energy": "I 60%, Cs 36%", "motion": "bends Y₂I₉ groups"}, {"frequency_cm-1": 60, "symmetry": "A1g", "relative_intensity": null, "raman_active": true, "kinetic_energy": "I 94%", "motion": "bends Y₂I₉ groups"}, {"frequency_cm-1": 61, "symmetry": "E2g", "relative_intensity": null, "raman_active": true, "kinetic_energy": "I 96%", "motion": "bends Y₂I₉ groups"}, {"frequency_cm-1": 63, "symmetry": "E1g", "relative_intensity": null, "raman_active": true, "kinetic_energy": "I 89%", "motion": "bends Y₂I₉ groups"}, {"frequency_cm-1": 65, "symmetry": "E2u", "relative_intensity": null, "raman_active": false, "kinetic_energy": "I 79%, Y 20%", "motion": "bends Y₂I₉ groups"}, {"frequency_cm-1": 68, "symmetry": "A2u (∥ c)", "relative_intensity": 4, "raman_active": false, "kinetic_energy": "I 91%", "motion": "bends Y₂I₉ groups"}, {"frequency_cm-1": 68, "symmetry": "E2g", "relative_intensity": null, "raman_active": true, "kinetic_energy": "I 91%", "motion": "bends Y₂I₉ groups"}, {"frequency_cm-1": 70, "symmetry": "E1u (⊥ c)", "relative_intensity": 4, "raman_active": false, "kinetic_energy": "I 90%", "motion": "bends Y₂I₉ groups"}, {"frequency_cm-1": 70, "symmetry": "B1g", "relative_intensity": null, "raman_active": false, "kinetic_energy": "I 95%", "motion": "bends Y₂I₉ groups"}, {"frequency_cm-1": 81, "symmetry": "E1g", "relative_intensity": null, "raman_active": true, "kinetic_energy": "I 97%", "motion": "stretches Y–I antisymmetrically"}, {"frequency_cm-1": 82, "symmetry": "E2u", "relative_intensity": null, "raman_active": false, "kinetic_energy": "I 96%", "motion": "stretches Y–I antisymmetrically"}, {"frequency_cm-1": 85, "symmetry": "B2u", "relative_intensity": null, "raman_active": false, "kinetic_energy": "I 84%, Y 16%", "motion": "bends Y₂I₉ groups"}, {"frequency_cm-1": 86, "symmetry": "A1g", "relative_intensity": null, "raman_active": true, "kinetic_energy": "I 82%, Y 17%", "motion": "bends Y₂I₉ groups"}, {"frequency_cm-1": 97, "symmetry": "E2g", "relative_intensity": null, "raman_active": true, "kinetic_energy": "I 97%", "motion": "stretches Y–I"}, {"frequency_cm-1": 99, "symmetry": "E1u (⊥ c)", "relative_intensity": 3, "raman_active": false, "kinetic_energy": "I 95%", "motion": "stretches Y–I"}, {"frequency_cm-1": 113, "symmetry": "A2u (∥ c)", "relative_intensity": 8, "raman_active": false, "kinetic_energy": "I 84%, Y 15%", "motion": "stretches Y–I"}, {"frequency_cm-1": 118, "symmetry": "B1g", "relative_intensity": null, "raman_active": false, "kinetic_energy": "I 89%", "motion": "stretches Y–I"}, {"frequency_cm-1": 122, "symmetry": "B2u", "relative_intensity": null, "raman_active": false, "kinetic_energy": "I 96%", "motion": "stretches Y–I symmetrically"}, {"frequency_cm-1": 123, "symmetry": "A1g", "relative_intensity": null, "raman_active": true, "kinetic_energy": "I 95%", "motion": "stretches Y–I symmetrically"}, {"frequency_cm-1": 171, "symmetry": "E1g", "relative_intensity": null, "raman_active": true, "kinetic_energy": "Y 63%, I 36%", "motion": "stretches Y–I antisymmetrically"}, {"frequency_cm-1": 172, "symmetry": "A2u (∥ c)", "relative_intensity": 54, "raman_active": false, "kinetic_energy": "Y 62%, I 38%", "motion": "stretches Y–I"}, {"frequency_cm-1": 174, "symmetry": "E2u", "relative_intensity": null, "raman_active": false, "kinetic_energy": "Y 62%, I 38%", "motion": "stretches Y–I antisymmetrically"}, {"frequency_cm-1": 183, "symmetry": "E2g", "relative_intensity": null, "raman_active": true, "kinetic_energy": "Y 72%, I 28%", "motion": "stretches Y–I"}, {"frequency_cm-1": 187, "symmetry": "E1u (⊥ c)", "relative_intensity": 100, "raman_active": false, "kinetic_energy": "Y 71%, I 29%", "motion": "stretches Y–I"}, {"frequency_cm-1": 192, "symmetry": "B1g", "relative_intensity": null, "raman_active": false, "kinetic_energy": "Y 67%, I 33%", "motion": "stretches Y–I"}, {"frequency_cm-1": 200, "symmetry": "B2u", "relative_intensity": null, "raman_active": false, "kinetic_energy": "Y 74%, I 26%", "motion": "stretches Y–I symmetrically"}, {"frequency_cm-1": 201, "symmetry": "A1g", "relative_intensity": null, "raman_active": true, "kinetic_energy": "Y 73%, I 27%", "motion": "stretches Y–I symmetrically"}]}, "structure": {"cell": {"a": 8.358, "c": 21.084}, "sites": [["Cs", "2b", 0, 0, 0.25], ["Cs", "4f", "1/3", "2/3", 0.0711], ["Y", "4f", "1/3", "2/3", 0.6549], ["I", "6h", 0.5006, 0.0012, 0.25], ["I", "12k", 0.1614, 0.3228, 0.5831]], "relaxed_in": "r²SCAN+rVV10", "starting_structure": "a measured one from the Crystallography Open Database"}, "ground_state": {"method": "r²SCAN+rVV10", "program": "dft", "energy_above_hull_meV_per_atom": 1, "magnetic_order": "none"}, "notes_on_the_results": {"notes": ["The Born charges, as means over directions and each element's atoms, are 1.37 for Cs, 3.17 for Y and −1.16 for I. A line's dipole needn't follow from the mean Born charges, since their principal values run from −1.75 to −0.70 for I.", "The lowest vibration at Γ, at 4i cm⁻¹, is too near zero to tell whether the crystal would distort.", "The remaining notes are on the crystal's structure and ground state.", "The ground state's band edges weren't searched for again with spin–orbit coupling, so its gap with that may be too wide."]}, "run_times": {"this_property": ["r²SCAN+rVV10 finite-difference Γ-point phonons with their ground state (28 atoms, 32 k-points): 7.5 min on 16 vCPUs (Intel Xeon).", "r²SCAN DFPT permittivity and Born charges with their ground state (28 atoms, 32 k-points, further k-points of its own for the field's response): 87 s on 16 vCPUs (AMD EPYC).", "Together these used 2.4 vCPU-hours."]}}